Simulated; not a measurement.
{"formula": "BaSrMgAs2", "space_group": "Cmc2_1", "property": "effective masses", "method": {"name": "r²SCAN+rVV10 without spin–orbit coupling or phonons, as the bare bands' conductivity masses, averaged over each edge's carriers at 300 K", "program": "The DFT code and BoltzTraP2 26.3.1", "known_error": "In our tests against HSE06 with spin–orbit coupling, r²SCAN's mean masses were 8% off for the electrons of 12 semiconductors and 13% off for the holes of nine, which were mostly too light."}, "notes": ["A carrier's mass is the harmonic mean over directions.", "The distance to the next band is the least at one k-point, among the states within 0.1 eV of the edge.", "Coordinates of k are in the reciprocal axes of the conventional cell.", "The remaining notes are on the crystal's structure and ground state.", "The gap in r²SCAN+rVV10 is typically 20 to 30% too narrow, by our tests."], "structure": {"cell": {"a": 4.53, "b": 17.522, "c": 7.593}, "sites": [["Ba", "4a", 0, 0.2026, 0], ["Sr", "4a", 0, 0.0322, 0.3169], ["Mg", "4a", 0, 0.4079, 0.1643], ["As", "4a", 0, 0.1644, 0.5801], ["As", "4a", 0, 0.4435, 0.522]], "relaxed_in": "r²SCAN+rVV10", "starting_structure": "a calculated one, made by putting other elements into a structure from the Materials Project or the Crystallography Open Database and relaxing it with the learned potential PET-OMat"}, "values": {"electron_mass_mₑ": 0.37, "electron_masses_by_direction_mₑ": {"along a": 0.18, "along c": 0.71, "along b": 0.93}, "electron_density_of_states_mass_mₑ": 0.47, "effective_density_of_conduction_states_at_300_K_per_cm3": 8.2e+18, "conduction_bottom_at": "zone-boundary point k = (0, 1, 0)", "distance_to_the_next_conduction_band_eV": 0.83, "hole_mass_mₑ": 0.7, "hole_masses_by_direction_mₑ": {"along c": 0.45, "along a": 0.74, "along b": 1.4}, "hole_density_of_states_mass_mₑ": 0.9, "effective_density_of_valence_states_at_300_K_per_cm3": 2.1e+19, "valence_top_at": "Γ", "distance_to_the_next_valence_band_eV": 0.0}, "ground_state": {"method": "r²SCAN+rVV10", "program": "dft", "energy_above_hull_meV_per_atom": 0, "magnetic_order": "none"}, "run_times": {"this_property": ["r²SCAN+rVV10 single point with band energies, 2 runs (10 atoms, 36 k-points): 6 s (bands at 1 k-point) and 23 s (bands at 40 k-points) on 4 vCPUs (AMD EPYC).", "r²SCAN+rVV10 single point with band energies, 5 runs (10 atoms, 36 k-points): from 15 s (bands at 232 k-points) to 24 s (bands at 320 k-points) on 16 vCPUs (AMD EPYC), summing to 96 s.", "BoltzTraP2, band interpolation and Boltzmann transport (10 atoms, 6 bands, 613 irreducible k-points): 12 s on 4 vCPUs (AMD EPYC).", "Together these used 28 vCPU-minutes."]}}